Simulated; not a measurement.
{"formula": "Zn2Ni11O13", "space_group": "Immm", "property": "surface energy and band edges", "of": {"face": "(0 1 3)", "terminations": ["Zn, with O at 0.16 Å, O at 0.47 Å, Ni at 0.62 Å, Ni at 0.92 Å, O at 1.07 Å, O at 1.38 Å, Ni at 1.53 Å and Ni at 1.84 Å beneath it as cut", "O, with Ni at 0.46 Å, O at 0.92 Å, Ni at 1.38 Å and O at 1.84 Å beneath it as cut"]}, "method": {"name": "r²SCAN+U (U = 2.4 eV on Ni) on a slab", "program": "dft"}, "notes": ["The cut isn't flat, but goes round some atoms.", "The cut breaks 21.6 Ni–O (2.10 to 2.11 Å) and 10.0 Zn–O (2.10 to 2.12 Å) bonds per nm², for the two new faces together.", "The slab's two sides differ, so its energy and stress are their means, and any pair of numbers is in the order of the terminations.", "With a U, the d or f electrons at a face may have several states, and no other was sought.", "The slab is bare and stoichiometric. A learned potential (PET-OMat) chose its cut.", "The remaining notes are on the crystal's structure and ground state.", "In our tests on oxides of divalent Mn or Ni, the gap in r²SCAN with a U was mostly too narrow, by up to 1.8 eV.", "r²SCAN+U can choose the wrong magnetic order, or give one to a crystal that really has none."], "caution": "Some of these results are doubtful; see the notes after them.", "values": {"mean_surface_energy_J_per_m2": null, "ionisation_energy_eV": null, "electron_affinity_eV": null}, "structure": {"cell": {"a": 2.967, "b": 4.193, "c": 38.604}, "sites": [["Zn", "4i", 0, 0, 0.1537], ["Ni", "2a", 0, 0, 0], ["Ni", "4i", 0, 0, 0.0764], ["Ni", "4i", 0, 0, 0.231], ["Ni", "4i", 0, 0, 0.3076], ["Ni", "4i", 0, 0, 0.3851], ["Ni", "4i", 0, 0, 0.4617], ["O", "2d", 0.5, 0, 0.5], ["O", "4j", 0.5, 0, 0.0382], ["O", "4j", 0.5, 0, 0.1144], ["O", "4j", 0.5, 0, 0.193], ["O", "4j", 0.5, 0, 0.2694], ["O", "4j", 0.5, 0, 0.3463], ["O", "4j", 0.5, 0, 0.4234]], "relaxed_in": "r²SCAN+U (U = 2.4 eV on Ni)", "starting_structure": "a calculated one from the Materials Project", "slab": {"atoms": 260, "thickness_A": 19.9, "surface_cell": {"a": 5.93, "b": 20.36, "gamma": 94.2}}}, "ground_state": {"method": "r²SCAN+U", "program": "dft", "energy_above_hull_meV_per_atom": 18, "magnetic_order": "antiferromagnetic"}, "notes_on_the_results": {"notes": ["As cut, the slab has an electric field inside, from a polar cut or from charge that passes between its sides, and it wasn't relaxed. Another termination of this face needn't have one. Such a field tilts a slab's levels, and makes its energy depend on its thickness. So its figures are unreliable, and none is given as a value."], "on_the_method": {"known_error": "None applies, since it gives no value."}}, "run_times": {"this_property": ["The learned potential PET-OMat, first guess at the structure, which DFT may not use (52 atoms): 11 s on 4 vCPUs (AMD EPYC).", "The learned potential PET-OMat, screening and relaxations of candidate slabs, 4 runs: from 12 s (at most 96 atoms) to 5.0 min (at most 173 atoms, 6 faces) on 16 vCPUs (AMD EPYC), summing to 8.4 min.", "r²SCAN+U single point, 8 runs (260 atoms, spin-polarised, cell with vacuum): from 11 min (8 k-points) to 2.5 h (30 k-points) on 32 vCPUs (Intel Xeon), summing to 5.8 h.", "r²SCAN+U single point (52 atoms, 48 k-points, spin-polarised): 1.9 min on 4 vCPUs (AMD EPYC 9R45).", "r²SCAN+U single point, 10 runs (spin-polarised): from 39 s (52 atoms, 28 k-points) to 33 min (260 atoms, 4 k-points, cell with vacuum) on 16 vCPUs, summing to 1.9 h.", "r²SCAN+U relaxation in a fixed cell, 7 runs (3 k-points, spin-polarised, cell with vacuum): from 4.7 min (156 atoms, 5 steps) to 17 min (260 atoms, 5 steps) on 16 vCPUs, summing to 75 min.", "r²SCAN+U relaxation in a fixed cell (260 atoms, 8 k-points, spin-polarised, cell with vacuum, 6 steps): 15 min on 32 vCPUs (Intel Xeon).", "r²SCAN+U single point with band energies, 3 runs (260 atoms, 8 k-points, bands at 14 k-points, spin-polarised, cell with vacuum): 25 to 42 min each on 32 vCPUs (Intel Xeon), summing to 95 min.", "r²SCAN+U single point with band energies, 2 runs (spin-polarised): 28 s (52 atoms, 20 k-points, bands at 1 k-point) and 35 min (260 atoms, 10 k-points, bands at 14 k-points, cell with vacuum) on 16 vCPUs (Intel Xeon).", "HSE06 single point with band energies (52 atoms, 15 k-points, bands at 6 k-points, spin-polarised): 2.2 min on 32 vCPUs (Intel Xeon).", "Together these used 307 vCPU-hours.", "These runs were for 6 cuts of its faces together."]}}